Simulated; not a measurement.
{"formula": "Sr2Ag3In2", "space_group": "Cmcm", "property": "electric field gradients and quadrupole couplings", "method": {"name": "r²SCAN", "program": "dft", "known_error": "In our tests on 74 crystals, 83 quadrupole couplings of various elements lay typically 10% from the measured ones, and within 25% four times in five, though small ones can be far off."}, "notes": ["The gradients are for atoms at rest. Vzz is the tensor's principal value of largest size. A coupling is the size of eQVzz/h, for the isotope's tabulated quadrupole moment Q (Stone, IAEA, INDC(NDS)-0833, 2021). A site's number counts its element's sites in the structure's order.", "Spin–orbit coupling is left out, which can move the gradients at and beside In. In our tests it moved some heavy elements' by next to nothing, and Bi's in Bi₂Se₃ by over half."], "caution": "Some of these results are doubtful; see the notes after them.", "values": {"sites": {"Sr1": {"Vzz_1e21_V_per_m2": -0.41, "asymmetry": 0.75, "isotope": "87Sr", "quadrupole_coupling_size_MHz": 3.01, "highest_NQR_line_MHz": 0.478}, "Sr2": {"Vzz_1e21_V_per_m2": -2.98, "asymmetry": 0.86, "isotope": "87Sr", "quadrupole_coupling_size_MHz": 22.0, "highest_NQR_line_MHz": 3.44}, "Ag1": {"Vzz_1e21_V_per_m2": 7.27, "asymmetry": 0.53}, "Ag2": {"Vzz_1e21_V_per_m2": 9.68, "asymmetry": 0.77}, "In": {"Vzz_1e21_V_per_m2": -5.75, "asymmetry": 0.89, "Vzz_axis": "at 54° to its shortest bond (to Ag)", "isotope": "115In", "quadrupole_coupling_size_MHz": 107, "highest_NQR_line_MHz": 16.7}}}, "structure": {"cell": {"a": 4.602, "b": 20.347, "c": 7.961}, "sites": [["Sr", "4c", 0, 0.0592, 0.25], ["Sr", "4c", 0, 0.8498, 0.25], ["Ag", "4c", 0, 0.2268, 0.25], ["Ag", "8f", 0, 0.4403, 0.0734], ["In", "8f", 0, 0.3078, 0.5558]], "relaxed_in": "r²SCAN", "starting_structure": "a calculated one from the Alexandria database"}, "ground_state": {"method": "r²SCAN", "program": "dft", "energy_above_hull_meV_per_atom": 39, "magnetic_order": "none"}, "notes_on_the_results": {"notes": ["At In, a coarser mesh of k-points changes the gradient by 5%.", "By Löwdin's projections, In's p orbital along the axis of Vzz holds 0.85 electrons, and the two across it 0.77 each on average. These counts move charge from anions to cations, so they compare only between sites with like neighbours, and to about 0.03 electron. In our tests an imbalance of under 0.2 electron followed the gradient poorly.", "At Sr1, Sr2, Ag1 and Ag2, a coarser mesh of k-points may change the gradient by up to a quarter, or by 0.04 × 10²¹ V/m² where it is small.", "Where the asymmetry is near 1, Vzz's sign and axis say little."]}, "run_times": {"this_property": ["r²SCAN single point with electric field gradients, 2 runs (14 atoms): 15 s (240 k-points) and 29 s (600 k-points) on 16 vCPUs (AMD EPYC).", "r²SCAN single point (14 atoms, 240 k-points): 21 s on 16 vCPUs (AMD EPYC).", "Together these used 17 vCPU-minutes."]}}